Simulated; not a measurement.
{"formula": "Mg3ZnAl12", "space_group": "P4/mmm", "property": "optical response and colour of a metal", "method": {"name": "r²SCAN", "program": "dft", "known_error": "In our tests on 21 metals, its reflectance near 633 nm missed the measured one by 4 percentage points in the median, but by 19 to 28 in copper, TiN and AuAl₂, and in an earlier test by 38 in VN."}, "notes": ["The spectrum is that of independent particles, without local fields or spin–orbit coupling. The free electrons' damping isn't calculated, but taken as 0.1 eV. The transitions between bands are smeared by 0.1 eV, and their lifetimes, which would smooth peaks and dips, are left out.", "A reflectance is a flat surface's at normal incidence, and the colour is that of its mirror reflection in daylight. They and ε are means over polarisations. The film is free-standing and has that mean ε, and the sunlight is AM1.5G. The sphere is far smaller than the wavelength, and a value for a range is a mean over photon energy. The dip is the lowest clear local minimum from 390 to 750 nm, and its place is only rough.", "The lowest plasmon is taken as the first energy at which ε₁ rises through zero with an ε₂ under 2, or under 5 if that zero is sharp. The strongest peak of energy loss can lie far higher. Over 8 eV ε₁ often grazes zero, so the plasmon can be many eV wide, and another zero could have counted. Its energy hasn't been tested against measurement."], "values": {"unscreened_plasma_energy_of_free_electrons_eV": 9.13, "least_unscreened_plasma_energy_over_polarisations_eV": 8.64, "polarisation_of_plasmon_and_onset": "none, as they are those of the mean ε", "lowest_plasmon_eV": 14.95, "interband_onset_eV": null, "reflectance_percent": {"450 nm": 89, "550 nm": 88, "633 nm": 85, "650 nm": 83}, "permittivity_at_633_nm": {"ε1": -50, "ε2": 41}, "dip_in_reflectance": {"wavelength_nm": 720, "reflectance_percent": 77}, "interband_ε2": {"0.5 eV": 143, "0.75 eV": 94, "1 eV": 57, "1.25 eV": 37, "1.5 eV": 27, "2 eV": 35, "3 eV": 7.3, "5 eV": 1.3}, "plasmonic_quality_−ε1/ε2_at_633_nm": 1.2, "colour_CIELAB": {"L*": 95, "a*": -1, "b*": -1, "C*": 1}, "sunlight_absorbed_by_an_opaque_piece_percent": 13, "daylight_through_a_10_nm_film_percent": 8, "width_of_hyperbolic_range_eV": 0.0, "absorption_of_a_small_sphere_in_water_um2_per_um3": {"400 to 700 nm": 3.4, "700 to 1350 nm": 1.5}, "mean_interband_ε2_from_800_to_2500_nm": 64}, "structure": {"cell": {"a": 4.07, "c": 16.312}, "sites": [["Mg", "1a", 0, 0, 0], ["Mg", "2g", 0, 0, 0.2529], ["Zn", "1b", 0, 0, 0.5], ["Al", "1c", 0.5, 0.5, 0], ["Al", "1d", 0.5, 0.5, 0.5], ["Al", "2h", 0.5, 0.5, 0.2538], ["Al", "4i", 0, 0.5, 0.1266], ["Al", "4i", 0, 0.5, 0.3803]], "relaxed_in": "r²SCAN", "starting_structure": "a calculated one from the Alexandria database"}, "ground_state": {"method": "r²SCAN", "program": "dft", "energy_above_hull_meV_per_atom": 44, "magnetic_order": "none"}, "notes_on_the_results": {"notes": ["The free electrons' plasma energy is 9.13 eV (9.4 across c and 8.6 along c). With the transitions between bands, the lowest plasmon lies at 14.95 eV, where the mean ε₁ rises through zero and ε₂, with the free electrons' part, is 0.08.", "Up to 8 eV, the mean ε₂ of the transitions between bands has a local peak of 51 at 1.8 eV. It is already over 1 at 0.3 eV, the lowest energy that is looked at, so no onset is given. A clear window, in which it stays under 1 just above the plasmon, is looked for only where the plasmon lies under 5 eV.", "Between 0.5 and 5 eV, a small sphere of it in water absorbs with its most prominent peak at 1.68 eV, where its cross-section for each volume is 3.3 μm² per μm³ and ε is −27 + 40i for the polarisation that absorbs most. By 5 eV that cross-section has risen further, to 33. The sphere's plasmon needs ε₁ near −3.5 and a small ε₂."]}, "run_times": {"this_property": ["r²SCAN single point with independent-particle optics (16 atoms, 256 k-points, 128-point k-mesh for the optics, 125 bands, k·p interpolation between the k-points): 2.0 min on 4 vCPUs (AMD EPYC)."]}}